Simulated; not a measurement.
{"material": "amorphous Al₇₀Si₂₅Zr₅ oxide", "nominal_atomic_percent": {"Al": 26.42, "O": 62.26, "Si": 9.43, "Zr": 1.89}, "how_its_cells_were_made": "The learned potential PET-MAD-S 1.6 cooled 6 melts of about 98 atoms (starting temperature 3700 to 4100 K) at 81 to 90 K/ps, with its pressure corrected to DFT's, to 45% of their starting temperature, and then to 300 K in a few ps. VASP, in r²SCAN+rVV10 without spin, then relaxed each glass's atoms and volume at 0 K. Springs kept the hot anions from pairing. So fast a quench leaves more disorder than a real glass has, and the composition may really crystallise or unmix.", "cell": "Number 4 of 6. One cell's values scatter about the glass's.", "atoms_in_the_cell": {"Al": 26, "O": 61, "Si": 9, "Zr": 2}, "structure": {"method": "A learned potential's quench, last relaxed in r²SCAN+rVV10 by our DFT code.", "cubic_cell_side_angstrom": 10.542, "positions_angstrom": {"Al": [[2.55, 5.23, 1.6], [0.33, 5.63, 10.18], [9.86, 9.01, 3.02], [0.63, 1.25, 2.82], [4.25, 9.15, 7.15], [5.15, 3.81, 3.84], [3.73, 5.34, 6.4], [6.22, 7.54, 9.48], [8.08, 5.28, 4.74], [4.62, 7.41, 1.82], [9.05, 8.14, 8.57], [1.39, 2.54, 0.12], [1.5, 4.75, 7.37], [3.57, 3.61, 9.45], [1.52, 7.42, 7.56], [6.28, 7.43, 6.51], [10.53, 3.92, 2.82], [2.37, 3.61, 4.28], [6.39, 4.34, 6.62], [10.39, 3.31, 5.54], [7.86, 9.38, 0.76], [5.56, 1.25, 7.58], [5.46, 9.29, 4.17], [7.51, 7.77, 3.59], [6.56, 2.92, 9.58], [5.61, 5.09, 0.89]], "O": [[6.59, 4.07, 4.88], [9.33, 1.61, 8.78], [7.29, 2.4, 0.54], [8.06, 5.04, 6.79], [3.88, 4.55, 4.83], [5.99, 3.04, 7.74], [1.69, 8.84, 10.16], [6.01, 3.81, 2.29], [2.59, 8.81, 7.66], [7.22, 1.62, 3.24], [1.64, 6.47, 0.69], [7.2, 9.42, 4.35], [7.16, 6.79, 5.09], [1.23, 6.01, 8.67], [1.6, 3.79, 5.86], [0.59, 8.49, 2.04], [10.43, 7.82, 7.05], [2.78, 2.03, 9.47], [0.42, 2.57, 1.61], [8.01, 6.04, 3.03], [8.63, 3.68, 2.34], [9.98, 9.58, 8.85], [2.52, 4.02, 0.34], [7.76, 8.36, 9.83], [1.67, 4.65, 2.98], [3.22, 4.33, 7.88], [9.35, 6.31, 9.09], [0.74, 2.57, 4.04], [3.17, 8.26, 1.82], [5.18, 3.98, 10.1], [5.47, 8.24, 8.06], [8.23, 3.88, 9.01], [4.61, 1.38, 1.34], [4.06, 0.33, 7.53], [4.46, 0.02, 3.67], [5.72, 7.9, 3.04], [5.34, 6.91, 0.29], [10.38, 3.84, 7.41], [4.04, 10.04, 10.16], [2.24, 0.75, 2.39], [3.78, 2.57, 3.53], [7.35, 5.32, 0.61], [0.8, 0.88, 10.11], [2.26, 6.27, 6.45], [4.22, 5.6, 2.0], [8.04, 8.08, 7.04], [9.74, 4.62, 4.46], [6.78, 6.08, 8.69], [5.84, 1.22, 9.4], [6.24, 9.91, 0.87], [9.45, 8.0, 4.47], [8.38, 8.49, 2.15], [5.36, 5.8, 6.68], [9.03, 2.29, 5.71], [4.96, 8.51, 5.68], [10.0, 5.38, 1.25], [8.97, 0.13, 0.48], [6.54, 0.74, 6.29], [9.94, 0.18, 3.35], [0.2, 3.73, 9.82], [9.4, 10.11, 6.03]], "Si": [[9.84, 0.35, 9.74], [1.77, 8.12, 1.05], [9.34, 8.53, 6.01], [3.77, 1.09, 2.72], [8.17, 5.44, 8.38], [9.69, 3.15, 8.71], [5.24, 0.4, 0.2], [7.28, 2.7, 2.09], [8.46, 5.24, 1.71]], "Zr": [[8.07, 0.75, 5.01], [2.46, 10.42, 9.14]]}}, "density": {"method": "The volume that VASP's r²SCAN+rVV10 gave after the learned potential's quench.", "known_error": "It was 4% from the measured density (root mean square) in 45 oxide glasses and dense films.", "g_per_cm3": 2.99}, "thermal_conductivity": {"method": "Calculated by the harmonic theory of Allen and Feldman, in r²SCAN+rVV10 without spin, by our plane-wave PAW DFT code. That relaxed the cell's atoms again at its volume, to 0.003 eV/Å, and found its force constants by perturbation theory, at 500 eV and Γ. They were interpolated to 4×4×4 wavevectors, with the long-ranged forces of the Born charges. A mode's diffusivity sums its couplings to the others by the heat flux, and we gave that sum's delta function a Gaussian's standard deviation of 1.5 meV, which is four spacings of the lower half of the modes. The modes have Bose–Einstein statistics, and the structure is frozen at every temperature. Anharmonicity, the long free paths of sound waves, any electrons' heat and a film's interfaces are left out.", "known_error": "It usually reads low, and it failed its check on films. For about 55 bulk oxide glasses at room temperature, it gave a median 0.8 of the measured value, and 0.65 to 1.1 for eight in ten. About a quarter of those were measured as diffusivities, which we multiplied by our own heat capacities. For 19 oxide and nitride films the median was 0.8 too, but that range was 0.5 to 1.6, and it predicted the changes between one laboratory's films no better than assuming none. In–Zn and In–Ga–Zn oxides read 0.45 to 0.75, and no oxide of Hf or Zr could be checked. Other temperatures are nearly unchecked, and the cold values can be much lower still, as Si₃N₄'s was at 100 K.", "at_300_k_w_per_m_k": 1.2, "along_x_y_and_z_at_300_k_w_per_m_k": [1.22, 1.14, 1.25], "by_temperature_w_per_m_k": {"100 K": 0.496, "150 K": 0.759, "200 K": 0.955, "250 K": 1.1, "300 K": 1.2, "400 K": 1.34, "500 K": 1.42, "600 K": 1.47}}, "dielectric_response": {"method": "Perturbation theory in r²SCAN+rVV10 by our DFT code, on a shifted 2×2×2 mesh, with the ions' part from the harmonic modes at Γ. One soft mode can dominate that part in a cell.", "known_error": "These weren't themselves checked against measurements. In 356 oxide cells both constants were a median 2% above those of a method in VASP, whose static constant erred by about 25% against measured oxides. That one was 1.6 to 1.8 times too high for five of nine films with much La or Zr, and only 0.4 to 0.6 of the four highest measured constants, those of Nb₂O₅, SrTa₂O₆, LaLuO₃ and a bismuth borate.", "electronic_dielectric_constant": 2.69, "static_dielectric_constant": 6.73, "mean_born_charges_e": {"Al": 2.78, "O": -1.8, "Si": 3.22, "Zr": 4.48}}, "run_times": ["r²SCAN+rVV10 relaxation, perturbation theory with a field and Allen–Feldman sums in our DFT code (98 atoms): 386 s on 16 vCPUs (AMD EPYC)."]}